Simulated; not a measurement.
{"formula": "MnZn6Ga", "space_group": "Amm2", "property": "Bader charges", "method": {"name": "r²SCAN, with Bader's analysis of the density", "program": "our DFT code", "known_error": "In our tests on over 100 crystals, our DFT code's and VASP's mean charges of an element differed by 0.01 e in the median, and by about 0.3 e at most, in perchlorates, where our DFT code's match a calculation with all the electrons."}, "notes": ["Sites are numbered by element in the order of the structure's list, and are given only where an element's atoms differ by 0.05 e or more.", "A Bader charge is not an oxidation state: in a salt it's usually smaller, and in an alloy it also counts how the atoms share the space.", "Our own script averages the atoms' charges, and gives any maximum of the density on a bond between two like atoms of a non-metal or metalloid to those atoms.", "Electrons between the atoms, as in an electride, count as an atom's unless the density has a maximum there.", "The remaining notes are on the crystal's structure and ground state.", "r²SCAN can give a metal moments that are too large, or that the real one lacks, and can choose the wrong order."], "caution": "The crystal's structure or ground state is in some doubt; see the notes after the results.", "structure": {"cell": {"a": 3.856, "b": 7.7, "c": 7.798}, "sites": [["Mn", "2a", 0, 0, 0], ["Zn", "2a", 0, 0, 0.4952], ["Zn", "2b", 0.5, 0, 0.2456], ["Zn", "4d", 0, 0.2462, 0.2512], ["Zn", "4e", 0.5, 0.248, 0.5048], ["Ga", "2b", 0.5, 0, 0.7611]], "relaxed_in": "r²SCAN", "starting_structure": "a calculated one from the Alexandria database"}, "values": {"mean_charges_e": {"Mn": 0.44, "Zn": -0.04, "Ga": -0.21}, "charges_of_unlike_sites_e": {"Zn1": 0.09, "Zn2": -0.09, "Zn3": -0.06, "Zn4": -0.05}, "mean_basin_volumes_Å3": {"Mn": 13.0, "Zn": 14.4, "Ga": 16.4}}, "ground_state": {"method": "r²SCAN", "program": "our DFT code", "energy_above_hull_meV_per_atom": 57, "magnetic_order": "antiferromagnetic"}, "notes_on_the_results": {"notes": ["The remaining notes are on the crystal's structure and ground state.", "In its magnetic order, a distortion strains the crystal by up to 2.7% and shifts atoms by up to 0.02 Å, which is averaged out in the structure that is given."]}, "run_times": {"this_property": ["Our DFT code, r²SCAN single point with Bader charges (16 atoms, 400 k-points, spin-polarised): 79 s on 16 vCPUs (AMD EPYC)."]}}